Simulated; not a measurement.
{"formula": "V5Si3", "space_group": "I4/mcm", "property": "surface energy and work function", "of": {"face": "(1 0 0)", "termination": "V, with Si at 1.02 Å beneath it as cut"}, "method": {"name": "r²SCAN on a slab", "program": "dft", "known_error": "In our r²SCAN tests, work functions were 0.2 eV too low on average and up to 0.7 (37 faces of 16 crystals), and five elements' mean surface energies within 21% of measurement; compounds' are untested."}, "notes": ["The surface stress is rough: in our test on one face of a metal, it went from 0.8 to 1.9 N/m with the mesh and the thickness.", "The cut isn't flat, but goes round some atoms.", "The cut breaks 36.4 V–Si (2.49 to 2.50 Å) and 36.4 V–V (3.07 to 3.13 Å) bonds per nm², for the two new faces together.", "The slab is bare and stoichiometric. A learned potential (PET-OMat) chose its cut and starting positions, from which r²SCAN relaxed it. A reconstruction may have been missed, and no other thickness was tried."], "values": {"surface_energy_J_per_m2": 2.75, "work_function_eV": 3.56, "tensile_surface_stress_averaged_over_directions_N_per_m": 3.1, "outer_atoms_move_out_from_slab_middle_A": {"V": -0.28}}, "structure": {"cell": {"a": 9.35, "c": 4.697}, "sites": [["V", "4b", 0, 0.5, 0.25], ["V", "16k", 0.0745, 0.2246, 0], ["Si", "4a", 0, 0, 0.25], ["Si", "8h", 0.1659, 0.6659, 0]], "relaxed_in": "r²SCAN", "starting_structure": "a measured one from the Crystallography Open Database", "slab": {"atoms": 48, "thickness_A": 14.0, "surface_cell": {"a": 4.7, "b": 9.35, "gamma": 90.0}}}, "ground_state": {"method": "r²SCAN", "program": "dft", "energy_above_hull_meV_per_atom": 0, "magnetic_order": "none"}, "run_times": {"this_property": ["The learned potential PET-OMat, first guess at the structure, which DFT may not use (16 atoms): 10 s on 4 vCPUs (AMD EPYC).", "The learned potential PET-OMat, screening and relaxations of candidate slabs, 4 runs (at most 112 atoms): from 47 s (1 face) to 5.0 min (12 faces) on 16 vCPUs, summing to 7.8 min.", "r²SCAN relaxation in a fixed cell, 4 runs (cell with vacuum): from 2.3 min (48 atoms, 32 k-points, 4 steps) to 6.0 min (48 atoms, 36 k-points, 6 steps) on 16 vCPUs (AMD EPYC), summing to 17 min.", "r²SCAN single point, 8 runs: from 21 s (16 atoms, 1,024 k-points) to 2.7 min (64 atoms, 60 k-points, cell with vacuum) on 16 vCPUs, summing to 12 min.", "Together these used 9.7 vCPU-hours.", "These runs were for 4 cuts of its faces together."]}}